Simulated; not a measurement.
{"formula": "SrPtH2Cl8", "space_group": "P-1", "property": "relaxed structure and formation energy", "method": {"name": "r²SCAN+rVV10", "program": "dft", "known_error": "On molecular and organic crystals with hydrogen in our tests, none with a Hubbard U, it put 14 formation energies 0.1 eV per atom below their measured enthalpies, and made volumes 5% too small, on average. Its competing phases and elements may have used any of our builds. Put on one zero, their energies agreed within 0.13 meV per atom in nine of ten, but about one magnetic run in fifty ended in another state."}, "notes": ["The values with spin–orbit coupling rest on a further run, with no atom moved. All the others leave it out.", "The hull is built from a list of measured and predicted phases of these elements, in the same method. Most of those were relaxed by a learned potential and then loosely by DFT, which in a few left the potential's cell as it was.", "In our tests the cohesive energies of 22 transition metals missed by 0.4 eV per atom on average, and a compound carries its elements' errors in proportion.", "A label such as Cl1 counts that element's sites, in the structure's order.", "Through its 6 Cl, Sr shares edges with 2 Pt. Through its 6 Cl, Pt shares edges with 2 Sr.", "Our list of phases has no other structure of this formula, so none was compared.", "In our tests on compounds of Rh, Ir, Pd, Pt or Au with oxygen or a halogen, the gap in r²SCAN+rVV10 was typically 30 to 50% narrower than HSE06's, which may itself be too wide."], "structure": {"cell": {"a": 6.198, "b": 6.316, "c": 7.918, "alpha": 84.7, "beta": 70.32, "gamma": 77.93}, "sites": [["Sr", "1a", 0, 0, 0], ["Pt", "1b", 0, 0, 0.5], ["H", "2i", 0.2666, 0.6041, 0.7197], ["Cl", "2i", 0.2228, 0.1317, 0.6377], ["Cl", "2i", 0.2319, 0.6564, 0.4879], ["Cl", "2i", 0.2582, 0.0889, 0.2223], ["Cl", "2i", 0.2865, 0.5673, 0.8868]], "relaxed_in": "r²SCAN+rVV10", "before_relaxation": {"source": "a calculated one from the Alexandria database", "space_group": "P-1", "cell": {"a": 6.93, "b": 7.1, "c": 7.995, "alpha": 83.15, "beta": 66.88, "gamma": 78.4}, "sites": [["Sr", "1a", 0, 0, 0], ["Pt", "1b", 0, 0, 0.5], ["H", "2i", 0.2472, 0.6504, 0.716], ["Cl", "2i", 0.2014, 0.1298, 0.6224], ["Cl", "2i", 0.2157, 0.696, 0.4855], ["Cl", "2i", 0.238, 0.0811, 0.2069], ["Cl", "2i", 0.2675, 0.6185, 0.8807]]}}, "values": {"formation_energy_eV_per_atom": -1.196, "energy_above_hull_meV_per_atom": 49, "cohesive_energy_eV_per_atom": 3.13, "band_gap_eV": 1.96, "gap_is_direct": false, "least_direct_gap_eV": 2.13, "density_g_per_cm3": 3.31, "volume_Å3_per_atom": 23.77, "magnetic_order": "none", "formation_energy_with_spin_orbit_eV_per_atom": -1.201, "band_gap_with_spin_orbit_eV": 1.97, "least_direct_gap_with_spin_orbit_eV": 2.12, "dimensions_of_bonding": 1, "is_polar": false, "nearest_neighbours_Å": {"H–Cl": 1.36, "Pt–Cl": 2.33, "Sr–Cl": 2.86}, "neighbours": {"Sr": "6 Cl (2 at 2.86, 2 at 2.90 and 2 at 2.96 Å) [SrCl₆ octahedron, angles 71 to 109°]", "Pt": "6 Cl (4 at 2.33 and 2 at 2.34 Å) [PtCl₆ octahedron]", "H": "1 Cl at 1.36 Å, facing 1 Cl at 1.91 Å (Cl–H···Cl 179°)", "Cl1 and Cl3": "1 Pt at 2.33 to 2.34 Å and 1 Sr at 2.86 to 2.90 Å", "Cl2": "1 H at 1.91 Å (bonded to another atom) and 1 Pt at 2.33 Å", "Cl4": "1 H at 1.36 Å and 1 Sr at 2.96 Å"}, "shortest_distances_of_other_pairs_Å": {"Sr–Pt": 3.96}, "lowest_mixture_of_other_formulas": [{"formula": "SrPtCl6", "space_group": "C2/c", "share_of_atoms": 0.667, "formation_energy_eV_per_atom": -1.552, "structure_is_from": "Alexandria"}, {"formula": "HCl", "space_group": "Cmc2_1", "share_of_atoms": 0.333, "formation_energy_eV_per_atom": -0.632, "structure_is_from": "the Materials Project"}], "energy_above_that_mixture_meV_per_atom": 49}, "notes_on_the_results": {"notes": ["DFT reaches this structure both by itself and after a learned potential has taken the relaxation's first steps. No distortion of lower symmetry was looked for, except any that an order of spins or orbitals brings, so the crystal may be unstable against one.", "The strongest bonds, judged by their lengths, form chains, and the shortest contact between those is H–Cl at 3.16 Å. Between atoms other than H it is Cl–Cl at 3.42 Å.", "The formation energy is relative to fcc Sr (ferromagnetic in r²SCAN+rVV10, unlike the real metal; the moments lower that metal by about 8 meV per Sr atom), fcc Pt, H₂ molecules and Cl₂ molecules.", "No moments survive from a start with parallel spins.", "The band gap is indirect, from the zone-boundary point k = (0, 0.5, 0.5) to the zone-boundary point k = (0.5, 0, 0.5). The least direct gap lies at a point near k = (0.19, 0.54, 0.22). Here k is in the reciprocal axes of the conventional cell."]}, "run_times": {"relaxation_and_ground_state": ["The learned potential PET-MAD, first guess at the structure, which DFT may not use (12 atoms): 20 s on 4 vCPUs (AMD EPYC).", "r²SCAN+rVV10 single point, 2 runs (12 atoms, 36 k-points, spin-polarised): 7 to 9 s each on 16 vCPUs (Intel Xeon).", "r²SCAN+rVV10 single point (12 atoms, 24 k-points): 10 s on 4 vCPUs (Intel Xeon).", "r²SCAN+rVV10 relaxation, 4 runs (12 atoms): from 13 s (36 k-points, 8 steps) to 17 s (144 k-points, 2 steps) on 16 vCPUs (Intel Xeon), summing to 60 s.", "r²SCAN+rVV10 single point with band energies, 3 runs (12 atoms, 45 k-points): from 11 s (bands at 30 k-points) to 16 s (bands at 145 k-points) on 16 vCPUs, summing to 42 s.", "r²SCAN+rVV10+SOC single point with band energies (12 atoms, 24 k-points, bands at 13 k-points): 11 s on 16 vCPUs (Intel Xeon).", "Together these used 36 vCPU-minutes."]}}